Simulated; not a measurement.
{"defect": "a dangling bond on Ga, backed by three N", "passivant": "O", "place": "0.7 Å into the GaN from interface 1, the Ga face, (0001), of GaN under SiO₂", "stack": "SiO₂ on the polar faces of GaN", "series": ["one dangling bond's passivants (at H155, a dangling bond on Ga, backed by three N) in a stack of SiO₂ on the polar faces of GaN, by the passivant", "O on the dangling bonds in a stack of SiO₂ on the polar faces of GaN"], "model": "The clean cell has 266 atoms and is 11.5 × 11.5 Å in the plane. It repeats 12 Å of GaN and 13 Å of amorphous SiO₂, with no vacuum. In the plane the GaN has r²SCAN's lattice constant (a = 3.184 Å). The film is one small, fully bonded network of about 2.3 g/cm³, which stands in for the glass. Interface 1 has 12 Ga–O bonds to the film. Interface 2 has seven N–Si and four N–Ga bonds to the film, with four Ga atoms in the film beside it. Both faces' bonding was chosen by counting electrons, to fill every bond and to offset the crystal's polarisation. The cell has one threefold Ga atom and three threefold O atoms. The cell is one of 48 networks that were annealed by switching bonds under a model of springs, with six H atoms on chosen sorts of site. The learned potential PET-MAD relaxed the lowest, and r²SCAN chose among eight for a low energy, a clean gap, a small field in the channel and a usual density. The cell was aged until 47 anneals and pushes with PET-MAD proposed nothing that r²SCAN put 0.01 eV lower. r²SCAN then relaxed its atoms and its period. A real interface has many local structures, and this is only one.", "method": "Plane-wave PAW DFT in our DFT code, with waves that fade out about a cutoff of 510 eV and end at 561, the one k-point (¼, ¼, ¼) and 0.01 eV of Gaussian smearing. The meta-GGA r²SCAN and the screened hybrid HSE06 each relaxed all the atoms, at a fixed lattice. The learned potential PET-MAD, which knows no charge, relaxed 12 starts of the bare defect and 46 with the passivant, and proposed their forms. Rough neutral single points, and then the relaxed states' orbitals, suggested which charges could be stable with the Fermi level between about -1.0 and 4.8 eV on HSE06's scale below. No charge past ±4 was tried, nor past ±2 in a cell that differs from the clean one only by an O atom or an added H. r²SCAN relaxed the likeliest forms, and any that were built by rule, with the charge +1, 0 or −1 when bare and +3, +2, +1, 0 or −1 with the passivant. In each charge that the passivated one held, it also relaxed any new form among the lowest two that another learned potential found from those forms and 32 or more distortions. For the passivated defect that search had two rounds, whose starts and forms are counted together, repeats included. The second had more and other distortions, and handed up to twice as many forms to r²SCAN. HSE06 relaxed the lowest of them, and further starts. Each charge's lowest state was then solved again with a free spin and a search for lower electronic states. A charge counts only if it stays at the defect, and its periodic images are removed by this study's own solution of Komsa and Pasquarello's model for layered dielectrics. The single points are only of the charges that HSE06 holds. So small a cell can't show a shallow level. A layer's band edges are calculated apart, in the same functional on a k-mesh, and lined up by the potential at its inner atoms. They are the bulk material's, and lack a thin layer's confinement, though a monolayer's are those of the lone sheet. A crystal's have r²SCAN's shift from spin–orbit coupling, which nothing else has, and a glass's lie in the tails of its bands. No energy has vibrations or temperature.", "known_errors": "Against 10 measured activation energies of H₂'s reaction with dangling bonds and of the H's loss, with zero-point terms, HSE06 was 0.35 eV off on average (16% of their size). That missed our marks, but beat predicting no change between like cases. The others' mean misses were: HISS 0.36 eV (17%), r²SCAN 0.39 eV (18%). At the Si and Ge of a channel, its barriers counted from H₂ in the gas were on average 0.33 eV too low (21%), and its energies to free an H atom 0.48 eV too high (18%). Some of the measured barriers count from H₂ dissolved in the oxide, which could move that first error by 0.1 eV (6%) either way. Those are all in Si, SiGe, SiC or SiO₂, and no other material's, passivant's or step's energy was checked. r²SCAN's anharmonic X–H stretches were on average 2.6% from 12 measured ones, some of them on free surfaces. That failed our check, as it did no better between like cases than predicting no change. Against 10 measured levels of dangling bonds at Si and SiC under SiO₂, HSE06 was 0.58 eV off on average (28% of the gap). That failed our check, as it did no better between like cases than predicting no change. On Si its +1/0 levels were on average 0.31 eV too low (28%), and its 0/−1 levels 0.13 eV too high (12%). On SiC those of a C adatom over a second-layer C, which may not be the measured centre, were 2.01 eV too high (62%). On the hollow site, which was tried afterwards, its +1/0 level was 0.43 eV too low (13%), and its 0/−1 level 0.92 eV too high (28%). Against 46 measured levels of main-group defects in bulk crystals, placed in the middle of such stacks' channels, HSE06 gave a value for 43, and was 0.13 eV off on average (7% of the gap). That missed our marks, but beat predicting no change between like cases. Against 24 measured levels of transition metals placed likewise, HSE06 was 0.18 eV off on average (13% of the gap). That passed our check. Against 9 measured levels in insulators, which are less surely assigned, HSE06 gave a value for 7, and was 0.54 eV off on average (8% of the insulator's calculated gap), mostly too low. That missed our marks, but beat predicting no change between like cases. Against 36 measured valence offsets at insulators, HSE06 was 0.73 eV off on average (36% of their size), mostly too low. That missed our marks, but beat predicting no change between like cases. HSE06's isotropic hyperfine couplings were a median of 22% from 9 measured ones. That missed our marks, but beat predicting no change between like cases. This stack's HSE06 barrier for holes from GaN into amorphous SiO₂, at its (0001) face, is 1.16 eV (53%) under the median of 4 laboratories' measurements, which span 1.4 eV. This stack's HSE06 barrier for holes from GaN into amorphous SiO₂, at its (000-1) face, is 1.60 eV (60%) under the median of 2 laboratories' measurements, which span 1.1 eV. This stack's HSE06 barrier for electrons from GaN into amorphous SiO₂, at its (0001) face, is 0.31 eV (11%) over one laboratory's measurement. This stack's HSE06 barrier for electrons from GaN into amorphous SiO₂, at its (000-1) face, is 1.10 eV (52%) over one laboratory's measurement. A 4×4 k-mesh moved r²SCAN's formation energies of seven defects by up to 0.03 eV (about 1%) in a stack on Si that is 12 Å wide, and a Si vacancy's by 0.18 eV (about 5%) in one of 11 Å. The search for forms had one round unless the method says two, and it can miss a lower one, above all in a glass. After one round, a harder search put some charge over 0.1 eV lower in r²SCAN in 18 of 70 random defects, by 0.55 eV on average (19% of those formation energies) and up to 1.3. After two, a third round did so in 8 of 50 others, by 0.47 eV on average (23% of those formation energies) and up to 1.0. A state with fewer than two unpaired electrons had our DFT code's light search for lower electronic states, and its standard one lowered none of 180 such states. In 139 defects, VASP's r²SCAN levels on the same structures differed by 0.02 eV on average (0.8% of the first layer's HSE06 gap). In 73 cases drawn at random, a wider search from another seed found a passivated form over 0.1 eV lower in r²SCAN for 21, by up to 3.44 eV (74% of its binding energy). In 69 cases, VASP's r²SCAN binding energy on the same structures differed by 0.03 eV on average (0.5%).", "notes": ["The stack was built round an H atom at this site, so a larger passivant may have less room than one that was there as the insulator grew.", "In each charge the search preferred forms in which the passivant stays as a cap on that atom. One with other bonds can be lower.", "In HSE06 the passivant isn't only a cap, as it also bonds to other atoms: in charge +1, O154; in charge 0, Ga149; in charge −1, Ga142 and Ga149. Such a charge's energies aren't those of one bond.", "Bare: At a level outside the gap of GaN, one of the two charges would in time give its carrier to those bands. It stays at the defect here, since this thin cell's gap is wider or its own atoms hold it."], "conventions": "Edges, levels and orbitals count from each functional's own valence edge of GaN, where that layer comes nearest to the bare defect. A built-in field makes that edge vary with depth, which moves any energy that changes the charge. A binding energy is what it takes to remove the passivant, and a reaction energy is negative where passivation gives energy off. An energy at an edge or at mid-gap has the Fermi level there in GaN, and each defect in its lowest held charge. Atoms keep their numbers in the clean stack, added ones follow those, and z runs across the layers. Each near atom is at its periodic image nearest the defect, so a bond may cross the cell's edge. An IAO charge is an atom's charge in our DFT code's intrinsic atomic orbitals.", "band_edges_eV": {"HSE06": {"GaN": {"valence": 0.0, "conduction": 3.21}, "amorphous SiO₂": {"valence": -1.03, "conduction": 6.44}}, "HISS": {"GaN": {"valence": 0.0, "conduction": 4.06}, "amorphous SiO₂": {"valence": -1.33, "conduction": 7.21}}, "TASK": {"GaN": {"valence": 0.0, "conduction": 3.11}, "amorphous SiO₂": {"valence": -0.91, "conduction": 7.58}}, "r²SCAN": {"GaN": {"valence": 0.0, "conduction": 2.36}, "amorphous SiO₂": {"valence": -0.76, "conduction": 5.6}}, "G₀W₀ from HSE06, in the bulk crystal, on HSE06's scale, with no like correction to the defect's levels": {"known_error": "G₀W₀'s edges aren't shown to be better than the hybrids'. It has no vertex terms or vibrations, its gap of Si is 1.41 eV, or 26% over the 1.12 measured at room temperature, and a start from r²SCAN made seven crystals' gaps 6 to 15% narrower.", "GaN": {"valence": -0.8, "conduction": 3.11}}}, "binding_energy_eV": {"against a free O atom": {"with both in charge +1": {"HSE06": 1.96, "HISS": 1.84, "r²SCAN": 2.2}, "with both in charge 0": {"HSE06": 4.01, "HISS": 4.01, "r²SCAN": 4.37}, "with both in charge −1": {"HSE06": 6.73, "HISS": 6.84, "r²SCAN": 6.92}, "at the valence edge": {"HSE06": 1.96, "HISS": 1.84, "r²SCAN": 2.2}, "at mid-gap": {"HSE06": 3.17, "HISS": 3.0, "r²SCAN": 3.9}, "at the conduction edge": {"HSE06": 6.17, "HISS": 6.48, "r²SCAN": 6.21}}}, "reaction_energy_at_mid-gap_eV": {"exchanging atoms with O₂ molecules": {"HSE06": -0.46, "HISS": -0.47, "r²SCAN": -1.07}, "from H₂O, giving off H₂": {"HSE06": 2.16, "HISS": 2.29, "r²SCAN": 1.41}}, "effect on the gap of GaN": {"bare, it has a deep level in the gap; with the passivant, it has a deep level in the gap": ["HSE06", "HISS", "TASK", "r²SCAN"]}, "lowest_held_charges_as_the_Fermi_level_rises_through_that_gap": {"bare": {"HSE06": ["+1", "0"], "HISS": ["+1", "0"], "TASK": ["+1", "0"], "r²SCAN": ["+1", "0"]}, "passivated": {"HSE06": ["+1", "0", "−1"], "HISS": ["+1", "0", "−1"], "TASK": ["+1", "0", "−1"], "r²SCAN": ["+1", "0", "−1"]}}, "charge_transition_levels_eV": {"bare": {"+1/0": {"HSE06": 3.0, "HISS": 3.48, "TASK": 2.44, "r²SCAN": 2.31}, "0/−1": {"HSE06": 3.76, "HISS": 4.41, "TASK": 3.53, "r²SCAN": 3.07}}, "passivated": {"+1/0": {"HSE06": 0.95, "HISS": 1.32, "TASK": 0.07, "r²SCAN": 0.14}, "0/−1": {"HSE06": 1.04, "HISS": 1.58, "TASK": 0.41, "r²SCAN": 0.52}}}, "agreement_of_the_functionals": {"spread_of_the_binding_energy_at_mid-gap": "0.90 eV, or 28% of HSE06's binding energy", "all_give_the_reaction_with_the_elements_one_sign": true}, "bare_at_mid-gap_in_HSE06": [{"charge": "+1", "net_spin_moment_mu_B": 0, "atoms": [{"atom": "Ga141", "bonds_angstrom": {"N125": 1.851, "N123": 1.861, "N126": 1.874}, "bond_angles_degrees": [115.2, 116.8, 118.6], "iao_charge": 0.98, "iao_charge_in_the_clean_stack": 0.65}], "largest_move_of_a_host_atom_angstrom": {"within 5 Å": 0.41, "beyond": 0.13}, "included_correction_for_periodic_images_eV": 0.12}], "passivated_in_HSE06": [{"charge": "+1", "net_spin_moment_mu_B": 0, "atoms": [{"atom": "O267", "bonds_angstrom": {"O154": 1.454, "Ga141": 1.982}, "bond_angles_degrees": [111.8], "iao_charge": -0.38}, {"atom": "Ga141", "bonds_angstrom": {"N123": 1.921, "N125": 1.924, "N126": 1.947, "O267": 1.982}, "bond_angles_degrees": [89.2, 91.9, 107.7, 107.7, 115.0, 144.4], "iao_charge": 0.96, "iao_charge_in_the_clean_stack": 0.65}, {"atom": "Ga136", "bonds_angstrom": {"N129": 1.865, "N122": 1.88, "N121": 1.903}, "bond_angles_degrees": [115.0, 116.9, 119.7], "iao_charge": 0.98, "iao_charge_in_the_clean_stack": 0.96}, {"atom": "O153", "bonds_angstrom": {"Si185": 1.633, "Ga150": 1.833}, "bond_angles_degrees": [114.4], "iao_charge": -0.87, "iao_charge_in_the_clean_stack": -0.81}, {"atom": "Ga149", "bonds_angstrom": {"N123": 1.883, "N135": 1.91, "N133": 1.92}, "bond_angles_degrees": [113.3, 113.4, 113.9], "iao_charge": 0.99, "iao_charge_in_the_clean_stack": 0.98}, {"atom": "O152", "bonds_angstrom": {"Si201": 1.61, "Ga148": 1.81}, "bond_angles_degrees": [125.5], "iao_charge": -0.86, "iao_charge_in_the_clean_stack": -0.81}], "new_bonds_angstrom": {"Ga141–O267": 1.98, "O154–O267": 1.45}, "broken_bonds_angstrom": {"Ga136–O153": 3.06, "Ga149–O152": 3.05}, "largest_move_of_a_host_atom_angstrom": {"within 5 Å": 0.82, "beyond": 0.46}, "included_correction_for_periodic_images_eV": 0.1}, {"charge": "0", "net_spin_moment_mu_B": 1, "atoms": [{"atom": "O267", "bonds_angstrom": {"Ga141": 1.984, "Ga149": 2.019}, "bond_angles_degrees": [90.7], "iao_charge": -0.41}, {"atom": "Ga141", "bonds_angstrom": {"N123": 1.927, "N125": 1.941, "N126": 1.948, "O267": 1.984}, "bond_angles_degrees": [80.9, 99.6, 105.8, 107.0, 115.0, 146.4], "iao_charge": 0.97, "iao_charge_in_the_clean_stack": 0.65}, {"atom": "Ga149", "bonds_angstrom": {"N123": 1.925, "N135": 1.946, "N133": 1.974, "O267": 2.019}, "bond_angles_degrees": [80.1, 96.7, 107.7, 109.0, 114.0, 146.1], "iao_charge": 0.97, "iao_charge_in_the_clean_stack": 0.98}, {"atom": "O152", "bonds_angstrom": {"Si201": 1.608, "Ga148": 1.818}, "bond_angles_degrees": [125.8], "iao_charge": -0.84, "iao_charge_in_the_clean_stack": -0.81}], "new_bonds_angstrom": {"Ga141–O267": 1.98, "Ga149–O267": 2.02}, "broken_bonds_angstrom": {"Ga149–O152": 2.99}, "largest_move_of_a_host_atom_angstrom": {"within 5 Å": 0.88, "beyond": 0.29}, "hirshfeld_spins": {"O267": 0.8}, "hyperfine_couplings_MHz": [{"atom": "O267", "isotope": "O-17", "isotropic": -47.5, "principal_values": [-307.7, 79.2, 85.9]}, {"atom": "Ga141", "isotope": "Ga-69", "isotropic": -95.1, "principal_values": [-99.9, -93.5, -91.9]}, {"atom": "Ga149", "isotope": "Ga-69", "isotropic": -84.9, "principal_values": [-88.1, -84.4, -82.1]}, {"atom": "O154", "isotope": "O-17", "isotropic": -24.7, "principal_values": [-54.7, -9.9, -9.6]}], "localised_orbitals": [{"eV": 2.52, "spin": "down", "filling": 0.0, "share_on_the_near_atoms": 0.96, "largest_shares": {"O267": 0.7}}], "included_correction_for_periodic_images_eV": 0.0}, {"charge": "−1", "net_spin_moment_mu_B": 0, "atoms": [{"atom": "O267", "bonds_angstrom": {"Ga149": 1.926, "Ga141": 1.954, "Ga142": 1.99}, "bond_angles_degrees": [91.1, 91.7, 96.0], "iao_charge": -0.76}, {"atom": "Ga141", "bonds_angstrom": {"N123": 1.922, "N126": 1.945, "O267": 1.954, "N125": 1.983}, "bond_angles_degrees": [86.5, 88.7, 102.7, 106.7, 114.7, 156.4], "iao_charge": 0.97, "iao_charge_in_the_clean_stack": 0.65}, {"atom": "Ga137", "bonds_angstrom": {"N124": 1.895, "N132": 1.907, "N121": 1.931}, "bond_angles_degrees": [109.1, 115.0, 117.4], "iao_charge": 0.98, "iao_charge_in_the_clean_stack": 0.98}, {"atom": "O151", "bonds_angstrom": {"Si191": 1.622, "Ga140": 1.9}, "bond_angles_degrees": [131.2], "iao_charge": -0.84, "iao_charge_in_the_clean_stack": -0.81}, {"atom": "Ga149", "bonds_angstrom": {"O267": 1.926, "N123": 1.946, "N135": 1.959, "N133": 2.008}, "bond_angles_degrees": [85.5, 86.7, 105.2, 106.3, 115.4, 156.8], "iao_charge": 0.97, "iao_charge_in_the_clean_stack": 0.98}, {"atom": "O152", "bonds_angstrom": {"Si201": 1.599, "Ga148": 1.818}, "bond_angles_degrees": [123.1], "iao_charge": -0.87, "iao_charge_in_the_clean_stack": -0.81}], "new_bonds_angstrom": {"Ga141–O267": 1.95, "Ga142–O267": 1.99, "Ga144–O154": 2.08, "Ga149–O267": 1.93}, "broken_bonds_angstrom": {"Ga137–O151": 2.5, "Ga149–O152": 3.07}, "largest_move_of_a_host_atom_angstrom": {"within 5 Å": 1.16, "beyond": 0.41}, "localised_orbitals": [{"eV": 0.22, "spin": "both", "filling": 1.0, "share_on_the_near_atoms": 0.65, "largest_shares": {"O267": 0.29, "N123": 0.12, "N126": 0.07}}], "included_correction_for_periodic_images_eV": 0.1, "near_atoms_angstrom": {"Ga141": [0.52, -0.29, -0.71], "O267": [-0.66, 0.77, 0.44], "N123": [-1.09, -0.95, -1.54], "Ga149": [-2.18, 0.42, -0.7], "N126": [1.2, 1.37, -1.46], "Ga142": [-0.1, 2.45, -0.47], "O152": [-1.42, -2.07, 0.94], "N125": [1.96, -1.58, -1.13], "O154": [1.44, 2.44, 0.89], "Ga148": [-1.53, -2.66, -0.78], "N135": [-1.9, 2.24, -1.37], "O219": [2.26, 0.65, 2.64], "Si178": [1.63, 2.11, 2.5], "Ga108": [-1.05, -0.89, -3.4], "Ga138": [1.51, -3.42, -0.54], "Ga111": [1.17, 1.41, -3.33], "Si201": [-2.68, -2.02, 1.92], "O260": [-2.69, -0.66, 2.86], "Ga110": [2.01, -1.6, -3.13], "N96": [0.73, -0.37, -3.96], "N133": [-4.07, -0.06, -1.15], "N121": [0.3, 4.4, -1.16], "N132": [3.36, 3.75, -1.26], "Ga137": [2.07, 5.08, -0.79], "N124": [2.84, -4.62, -1.39], "Ga140": [4.59, -4.25, -0.61], "O151": [3.94, -5.21, 0.89], "Si191": [4.04, -4.91, 2.48]}}], "higher_forms_with_the_passivant": {"charge +1": {"r²SCAN": [{"eV_higher": 0.21, "net_spin_moment_mu_B": 0, "new_bonds_angstrom": {"N123–O267": 1.53, "Ga141–O219": 2.19, "Ga141–O267": 1.84, "Ga144–O261": 2.22, "Ga149–O267": 1.98}, "broken_bonds_angstrom": {"N123–Ga141": 2.79, "Ga136–O153": 3.1, "Ga149–O152": 3.58}}, {"eV_higher": 0.5, "net_spin_moment_mu_B": 0, "new_bonds_angstrom": {"Ga141–O267": 2.18, "O154–O267": 1.48, "Si178–O267": 1.72}, "broken_bonds_angstrom": {"Ga136–O153": 3.13, "Ga149–O152": 3.3, "O154–Si178": 2.56}}, {"eV_higher": 0.79, "net_spin_moment_mu_B": 0, "new_bonds_angstrom": {"N126–O267": 1.51, "Ga141–O267": 1.91, "Ga142–O153": 2.27, "Ga142–O267": 1.98}, "broken_bonds_angstrom": {"N126–Ga142": 3.0, "Ga136–O153": 2.59}}]}, "charge 0": {"r²SCAN": [{"eV_higher": 2.45, "net_spin_moment_mu_B": 1, "new_bonds_angstrom": {"N123–O267": 1.55, "Ga141–O267": 1.83, "Ga149–O267": 1.99}, "broken_bonds_angstrom": {"N123–Ga141": 2.6, "Ga149–O152": 3.58}}]}}, "charges_tried_and_not_held_with_the_passivant": {"r²SCAN": {"+3": "a hole lay in the stack's own filled states, wholly or in part", "+2": "a hole lay in the stack's own filled states, wholly or in part"}}, "run_times": ["r²SCAN relaxation in our DFT code, 6 runs (265 to 266 atoms): 59 to 229 s each on 16 vCPUs (AMD EPYC).", "search of the defect's forms with the learned potential PET-MAD, 3 runs (265 to 266 atoms): 240 to 315 s each on 16 vCPUs (AMD EPYC, Intel Xeon).", "r²SCAN single point with a search for lower states in our DFT code, 4 runs (265 to 266 atoms): 127 to 326 s each on 16 vCPUs (AMD EPYC).", "r²SCAN rough single points on the proposed forms in our DFT code, 6 runs (265 to 266 atoms): 29 to 194 s each on 16 vCPUs (AMD EPYC, AMD EPYC 9755, Intel Xeon 6975P-C).", "HSE06 relaxation in our DFT code (266 atoms): 371 s on 16 vCPUs (AMD EPYC).", "HSE06 single point with a search for lower states in our DFT code, 4 runs (265 to 266 atoms): 37 to 43 s each on one H200.", "HSE06 relaxation in our DFT code, 3 runs (265 atoms): 15 to 24 s each on one H200.", "HISS single point with a search for lower states in our DFT code, 4 runs (265 to 266 atoms): 54 to 93 s each on one H200.", "TASK single point with a search for lower states in our DFT code, 4 runs (265 to 266 atoms): 142 to 453 s each on 16 vCPUs (AMD EPYC).", "r²SCAN relaxation in our DFT code, 26 runs (266 atoms): 13 to 47 s each on one H100.", "relaxations with a learned potential, and not DFT, 6 runs (266 atoms): 6 to 13 s each on one shared H100.", "r²SCAN single point with a search for lower states in our DFT code, 3 runs (266 atoms): 14 to 17 s each on one H100.", "HSE06 relaxation in our DFT code, 3 runs (266 atoms): 19 to 32 s each on one H100.", "HSE06 single point with a search for lower states in our DFT code, 3 runs (266 atoms): 41 to 66 s each on one H100.", "HISS single point with a search for lower states in our DFT code, 3 runs (266 atoms): 55 to 78 s each on one H100.", "TASK single point with a search for lower states in our DFT code, 3 runs (266 atoms): 13 to 17 s each on one H100."]}